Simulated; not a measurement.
{"formula": "Y8Zn2Ga", "space_group": "C2/m", "property": "plasma frequency and Fermi velocity", "method": {"name": "r²SCAN", "program": "The DFT code and BoltzTraP2 26.3.1", "known_error": "In our tests on 28 metals, its plasma frequencies missed the measured ones by 13% in the median and were mostly too high, most of all in the magnets Fe and FeSn, at 1.7 and 2.6 times the measured."}, "notes": ["BoltzTraP2 interpolated the bands from 524 irreducible k-points. The sums over the Fermi surface are at 300 K, without spin–orbit coupling. The plasma frequency is Drude's, unscreened. All electrons are taken to have one mean free path λ, which isn't calculated. Correlations that make electrons heavier are left out.", "These are the figures of the magnetic order that is given, and can change much with that order."], "caution": "The crystal's structure or ground state is in some doubt; see the notes after the results.", "values": {"plasma_frequency_eV": 1.78, "rms_fermi_velocity_1e5_m_per_s": 2.15, "resistivity_times_mean_free_path_1e-16_ohm_m2": 36.4, "lowest_plasma_frequency_eV": 1.48, "highest_plasma_frequency_eV": 2.24, "resistivity_times_mean_free_path_along_best_axis_1e-16_ohm_m2": 25.4, "resistivity_times_mean_free_path_along_worst_axis_1e-16_ohm_m2": 47.0, "spin_polarisation_of_current_percent": 8}, "structure": {"cell": {"a": 18.002, "b": 5.146, "c": 6.85, "beta": 108.27}, "sites": [["Y", "4i", 0.0911, 0, 0.4584], ["Y", "4i", 0.169, 0, 0.9837], ["Y", "4i", 0.3012, 0, 0.6738], ["Y", "4i", 0.4727, 0, 0.2171], ["Zn", "4i", 0.321, 0, 0.2788], ["Ga", "2a", 0, 0, 0]], "relaxed_in": "r²SCAN", "starting_structure": "a calculated one from the Alexandria database"}, "ground_state": {"method": "r²SCAN", "program": "dft", "energy_above_hull_meV_per_atom": 56, "magnetic_order": "ferromagnetic", "kind_of_order_is_decided_in_this_method": false}, "notes_on_the_results": {"notes": ["The plasma frequency is 2.24 eV at 6° from the normal to the bc plane, 1.53 along b and 1.48 at 6° from c, with a root mean square of 1.78.", "The resistivity times λ is 25.4 × 10⁻¹⁶ Ω m² at 4° from the normal to the bc plane, 46.2 along b and 47.0 at 4° from c, with a harmonic mean of 36.4.", "The mean plasma frequency is 1.31 eV for the majority spin and 1.21 eV for the minority spin, which add in squares. In these sums the two spins have 0.36 and 0.37 states per eV and atom, with root-mean-square velocities of 2.25 and 2.05 × 10⁵ m/s. With one relaxation time, the current's spin polarisation is 8%, in favour of the majority spin.", "The remaining notes are on the crystal's structure and ground state.", "The magnetic order is undecided, since a rougher run with opposed spins, which are slight within the atomic spheres, ended near or below parallel spins and wasn't followed up. DFT often gives a metal weak moments that the real one lacks, so this one's may not be real."]}, "run_times": {"this_property": ["r²SCAN single point with band energies, 5 runs (11 atoms, 320 k-points, spin-polarised): from 44 s (bands at 70 k-points) to 61 s (bands at 524 k-points) on 16 vCPUs (AMD EPYC), summing to 4.5 min.", "BoltzTraP2, band interpolation and Boltzmann transport, 3 runs (11 atoms): from 5 s (13 bands, 70 irreducible k-points) to 6 s (15 bands, 524 irreducible k-points) on 4 vCPUs (AMD EPYC), summing to 16 s.", "Together these used 73 vCPU-minutes."]}}